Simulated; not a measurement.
{"formula": "TlYVCl6", "space_group": "P-31c", "property": "Bader charges", "method": {"name": "r²SCAN+U+rVV10 (U = 1 eV on V), with Bader's analysis of the density", "program": "our DFT code", "known_error": "In our tests on over 100 crystals, our DFT code's and VASP's mean charges of an element differed by 0.01 e in the median, and by about 0.3 e at most, in perchlorates, where our DFT code's match a calculation with all the electrons."}, "notes": ["A Bader charge is not an oxidation state: in a salt it's usually smaller, and in an alloy it also counts how the atoms share the space.", "Our own script averages the atoms' charges, and gives any maximum of the density on a bond between two like atoms of a non-metal or metalloid to those atoms.", "The values leave out spin–orbit coupling.", "The remaining notes are on the crystal's structure and ground state.", "In our tests on five chlorides and bromides, the gap in r²SCAN with a U was up to 1.5 eV too narrow.", "With spin–orbit coupling a gap in r²SCAN+U+rVV10 is usually too narrow, so it needn't be nearer the real one than the gap without.", "r²SCAN+U+rVV10 can choose the wrong magnetic order, or give one to a crystal that really has none."], "caution": "The crystal's structure or ground state is in some doubt; see the notes after the results.", "structure": {"cell": {"a": 6.65, "c": 13.768}, "sites": [["Tl", "2b", 0, 0, 0], ["Y", "2c", "1/3", "2/3", 0.25], ["V", "2d", "2/3", "1/3", 0.25], ["Cl", "12i", 0.0156, 0.3767, 0.6432]], "relaxed_in": "r²SCAN+U+rVV10 (U = 1 eV on V)", "starting_structure": "a calculated one from the Alexandria database"}, "values": {"mean_charges_e": {"Tl": 0.8, "Y": 2.18, "V": 1.45, "Cl": -0.74}, "mean_basin_volumes_Å3": {"Tl": 32.8, "Y": 13.9, "V": 11.4, "Cl": 32.8}}, "ground_state": {"method": "r²SCAN+U+rVV10", "program": "our DFT code", "energy_above_hull_meV_per_atom": 41, "magnetic_order": "antiferromagnetic", "kind_of_order_is_decided_in_this_method": false}, "notes_on_the_results": {"notes": ["The basins leave out 3% of the cell, where the density is under 0.001 electrons per bohr³.", "The remaining notes are on the crystal's structure and ground state.", "The magnetic order is undecided, since the lowest states are too close to rank with confidence.", "The gap depends on the order: in r²SCAN+U+rVV10 and on the same k-points, another state, with a net moment of 3.0 μB per formula unit, has a gap that is 0.12 eV narrower."]}, "run_times": {"this_property": ["Our DFT code, r²SCAN+U+rVV10 single point with Bader charges (18 atoms, 108 k-points, spin-polarised): 49 s on 16 vCPUs (Intel Xeon)."]}}